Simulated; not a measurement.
{"formula": "Sc6Ni2Ge", "space_group": "Immm", "property": "magnetic ground state among collinear orders", "method": {"name": "r²SCAN", "program": "dft", "known_error": "On metals of V to Ni other than oxides and halides in our tests, it told rightly whether a magnet has a net moment or is an antiferromagnet in 82 of 96, made strong magnets' net moments 14% too large on average, and gave moments to 13 of 22 that have no magnetic order. Its competing phases and elements may have used any of our builds. Put on one zero, their energies agreed within 0.13 meV per atom in nine of ten, but about one magnetic run in fifty ended in another state."}, "structure": {"cell": {"a": 8.667, "b": 8.781, "c": 9.244}, "sites": [["Sc", "8l", 0, 0.2975, 0.2309], ["Sc", "8m", 0.1997, 0, 0.1725], ["Sc", "8n", 0.2896, 0.3181, 0], ["Ni", "4g", 0, 0.1483, 0], ["Ni", "4i", 0, 0, 0.3689], ["Ge", "2b", 0, 0.5, 0.5], ["Ge", "2d", 0.5, 0, 0.5]], "relaxed_in": "r²SCAN", "starting_structure": "a calculated one from the Alexandria database"}, "values": {"magnetic_order": "none", "kind_of_order_is_decided_in_this_method": true, "net_moment_μB_per_formula_unit": 0.0}, "ground_state": {"method": "r²SCAN", "program": "dft", "energy_above_hull_meV_per_atom": 41}, "notes_on_the_results": {"notes": ["No lower state came from starting with parallel or opposed spins."]}}